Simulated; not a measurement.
{"property": "core-level binding energies and their shifts (XPS)", "surface": "Mo(110), with half a layer of O in threefold hollows (2×1)", "species": "TaCl5 (tantalum pentachloride), adsorbed whole. Its Ta is bonded to 1 O of the surface; 2 of its Cl are each bonded to 2 Mo of the surface.", "structure_from": "r²SCAN+rVV10 in our DFT code relaxed it, after a search with a learned potential. It's the lowest structure found in which the adsorbate stays whole, but the search also met a lower product of a reaction. In that functional it lies at -2.13 eV from the clean slab and the free adsorbate.", "series": ["Core levels after adsorption of compounds of Ta on Mo(110), with half a layer of O in threefold hollows (2×1), changing the ligands", "Core levels after adsorption of the compounds MCl5 on Mo(110), with half a layer of O in threefold hollows (2×1), changing the central atom M", "Core levels after adsorption of TaCl5 on metals with adsorbed O, changing the metal, with its usual cover of O", "Core levels after adsorption of TaCl5 on the metals, nitrides and oxides that meet in selective deposition, changing the surface"], "slab": "The slab was cut from the bulk crystal, with 4 atomic layers. The lowest 2 are held at the bulk's places. Here its cell has 64 Mo, 8 O, Ta and 5 Cl in all, on 1.12 nm², which makes 0.89 of the added species per nm². The pattern of O is borrowed from W(110).", "definition": "A binding energy is the energy that takes one electron out of that atom's core shell, with the other electrons relaxed and the nuclei held, as in the main line of an X-ray photoelectron spectrum (XPS). It counts from the Fermi level. For a shift from a gas, the clean face's work function is added. A shift is this line less the other, so that a positive one is a higher binding energy. Its initial-state part is the change in the depth of the shell's Kohn–Sham level without a hole, and its final-state part is the rest, which is negative where the hole is better screened. Satellites, multiplets and vibrations are left out.", "method": "Plane-wave PAW DFT in VASP 6.6.1, in r²SCAN, RPBE and PBEsol, all on that one structure, with a cutoff of 450 eV, real-space projectors, Gaussian smearing of 0.15 eV, a Γ-centred 3×3 mesh, and the Coulomb kernel cut off across the vacuum. The PAW files are Mo_sv, O, Ta_pv and Cl_GW. Each energy is the difference of two self-consistent total energies, with and without the hole (ΔSCF). The hole is spherical and has no spin, and the rest of the core is frozen. The runs have no spin. The electron goes to the Fermi level. Our own classical correction, for a charge and its mirror image with the calculated dipole, takes out the repulsion of the hole's periodic images. Charges are Bader's, from critic2, and count the hole's own. They're only a rough guide to a shift, since a hole makes its atom's basin swell, and the border between two atoms of one element moves easily. So a species' gain of Bader electrons overstates what the hole draws from the slab, most of all where its atom is bonded to the surface. A bond here is a distance within about 0.4 Å of the sum of two covalent radii.", "scale": "The calculation gives only differences, so each functional is made to match one measured line of each element, which no shift depends on: Ta 4f7/2 at 21.6 eV from the Fermi level in tantalum (as given by the X-Ray Data Booklet); Cl 2p3/2 at 207.39 eV in HCl gas (as given by Beach, 1985); Mo 3d5/2 at 227.9 eV from the Fermi level in molybdenum (as given by the X-Ray Data Booklet); O 1s at 539.9 eV in H2O gas (as given by Ozaki et al., 2016).", "known_errors": "Our lab check was on faces of metals, clean and with atoms or small molecules. r²SCAN missed 19 measured shifts of the substrate's own top atoms by 0.07 eV on average, or 20% of their mean size (RPBE by 0.06 eV and PBEsol by 0.06 eV), and by 0.1 at most, and had the right sign in 15 of the 15 of 0.2 eV or more. It missed 34 binding energies by 0.20 eV on average, or 0.05% (RPBE by 0.26 eV and PBEsol by 0.27 eV), and by 0.7 at most. In a change of those from one species or surface to another it missed by 0.29 eV, or 23% of the changes' mean size. That met our own marks. It had no case like this one, with such a species on this sort of substrate, so these values' errors may be larger. A transition metal's own line in a compound is less sure: r²SCAN missed 6 measured shifts of Ti, Cr, Fe and Co between gases by 0.45 eV on average, or 18% (HSE06 by 0.30 eV). The scale of Ta is set in a metallic crystal, and carries over to other materials less well. On such scales r²SCAN's binding energies of gases were off from measurements by -0.1 to +0.1 eV for Sn, -1.2 to -0.3 eV for Ti, -1.1 to -0.3 eV for Cr, +0.3 to +0.4 eV for Fe and +0.2 to +0.9 eV for Co (at most 0.3%), and no other element was tested. A distance between such a line and another element's has that error too, and shifts between like compounds should be surer. On the molecules by which we chose the PAW files, r²SCAN's shifts differed on average from those of all-electron PySCF, whose whole core relaxes, by 0.19 eV for Ta (6%; 3 molecules; 0.07 eV in the final-state part alone), 0.09 eV for Cl (3%; 7 molecules; 0.03 eV in the final-state part alone), 0.17 eV for Mo (3%; 4 molecules; 0.04 eV in the final-state part alone) and 0.03 eV for O (2%; 8 molecules; 0.05 eV in the final-state part alone). In tests on Al, Cu or Ru, a line moved by 0.02 eV on average and 0.07 at most with the holes twice as far apart, at the same coverage (6 holes, in PBEsol); by 0.01 eV on average and 0.02 at most with a finer k-mesh (6 holes, in PBEsol); by 0.04 eV on average and 0.14 at most with a cutoff of 600 eV and exact projectors (6 holes, in r²SCAN). At the top of a tall species the holes' distance moved one by 0.11 eV. No thicker slab of a metal was tested. No shift of a surface species from a free molecule was checked against measurements, and such a one also has the error of the face's vacuum level. The lines are for this coverage, and include the field of the species in the other cells. In three PBEsol tests outside metals, a quarter of the coverage moved a line by 0.14 to 0.37 eV, or 14 to 27% of the species' change to the vacuum level. A line also depends on its structure: bonds 0.02 Å shorter moved one molecule's Hf 4f by 0.22 eV.", "substrate": {"about": "Its own lines are of a hole in a supercell of 64 atoms of the bulk crystal, at the slab's calculated lattice. The scales' crystals have lattices of their own, so even a pure metal's line can differ a little from the one that sets its scale.", "binding_energy_eV": {"Mo 3d5/2": {"r²SCAN": 227.9, "RPBE": 227.9, "PBEsol": 227.9}}, "clean_face's_work_function_eV": {"r²SCAN": 5.09, "RPBE": 4.9, "PBEsol": 5.16}, "work_function_with_the_species_in_r²SCAN_eV": 5.04}, "lines": [{"line": "Ta 4f7/2", "atom": "Ta1", "which_is": "Ta in TaCl5, bonded to 5 Cl, and to O of the surface", "atoms_like_it_with_itself": 1, "bond_lengths_ang": {"Cl": [2.25, 2.26, 2.3, 2.56, 2.67], "surface O": [1.96]}, "height_over_the_clean_face's_outermost_heavy_atom_ang": 2.2, "binding_energy_eV": {"r²SCAN": 25.33, "RPBE": 25.01, "PBEsol": 24.93}, "shifts": [{"from": "free TaCl5's Ta bonded to 5 Cl", "eV": {"r²SCAN": -3.42, "RPBE": -3.39, "PBEsol": -3.17}, "initial-state_part_in_r²SCAN_eV": 0.14, "final-state_part_in_r²SCAN_eV": -3.56}], "in_r²SCAN": {"bader_charge_without_and_with_the_hole_e": [2.52, 2.03], "species'_gain_of_bader_electrons_with_the_hole": 1.22, "correction_for_the_hole's_images_already_included_eV": -0.01}}, {"line": "Cl 2p3/2", "atom": "Cl2", "which_is": "Cl in TaCl5, bonded to Ta, and to 2 Mo of the surface", "atoms_like_it_with_itself": 2, "bond_lengths_ang": {"Ta": [2.56], "surface Mo": [2.7, 2.75]}, "height_over_the_clean_face's_outermost_heavy_atom_ang": 1.3, "binding_energy_eV": {"r²SCAN": 198.9, "RPBE": 198.9, "PBEsol": 198.94}, "shifts": [{"from": "free TaCl5's Cl bonded to Ta (the mean of 5 such atoms, at 205.97 eV in r²SCAN, which lie from 205.54 to 206.26)", "eV": {"r²SCAN": -1.97, "RPBE": -2.05, "PBEsol": -1.87}, "initial-state_part_in_r²SCAN_eV": 0.43, "final-state_part_in_r²SCAN_eV": -2.4}], "in_r²SCAN": {"bader_charge_without_and_with_the_hole_e": [-0.61, -0.05], "species'_gain_of_bader_electrons_with_the_hole": 0.63, "range_of_the_like_atoms'_initial-state_shifts_from_this_one_eV": [0.0, 0.22], "correction_for_the_hole's_images_already_included_eV": 0.0}}, {"line": "Cl 2p3/2", "atom": "Cl3", "which_is": "Cl in TaCl5, bonded to Ta", "atoms_like_it_with_itself": 1, "bond_lengths_ang": {"Ta": [2.3]}, "height_over_the_clean_face's_outermost_heavy_atom_ang": 4.0, "doubt": "The hole draws much of an electron from the slab, although it lies over 4 Å above the surface. That state may be weak in a spectrum, whose main line would then lie higher.", "binding_energy_eV": {"r²SCAN": 198.74, "RPBE": 198.74, "PBEsol": 198.73}, "shifts": [{"from": "free TaCl5's Cl bonded to Ta (the mean of 5 such atoms, at 205.97 eV in r²SCAN, which lie from 205.54 to 206.26)", "eV": {"r²SCAN": -2.14, "RPBE": -2.22, "PBEsol": -2.08}, "initial-state_part_in_r²SCAN_eV": -0.1, "final-state_part_in_r²SCAN_eV": -2.04}], "in_r²SCAN": {"bader_charge_without_and_with_the_hole_e": [-0.51, 0.04], "species'_gain_of_bader_electrons_with_the_hole": 0.86, "correction_for_the_hole's_images_already_included_eV": -0.08}}, {"line": "Cl 2p3/2", "atom": "Cl4", "which_is": "Cl in TaCl5, bonded to Ta", "atoms_like_it_with_itself": 2, "bond_lengths_ang": {"Ta": [2.26]}, "height_over_the_clean_face's_outermost_heavy_atom_ang": 2.7, "binding_energy_eV": {"r²SCAN": 198.91, "RPBE": 198.93, "PBEsol": 198.92}, "shifts": [{"from": "free TaCl5's Cl bonded to Ta (the mean of 5 such atoms, at 205.97 eV in r²SCAN, which lie from 205.54 to 206.26)", "eV": {"r²SCAN": -1.96, "RPBE": -2.03, "PBEsol": -1.89}, "initial-state_part_in_r²SCAN_eV": 0.36, "final-state_part_in_r²SCAN_eV": -2.32}], "in_r²SCAN": {"bader_charge_without_and_with_the_hole_e": [-0.47, 0.05], "species'_gain_of_bader_electrons_with_the_hole": 0.83, "range_of_the_like_atoms'_initial-state_shifts_from_this_one_eV": [0.0, 0.14], "correction_for_the_hole's_images_already_included_eV": -0.01}}, {"line": "Mo 3d5/2", "atom": "Mo5", "which_is": "surface Mo bonded to 2 O and 10 Mo, and to Cl of the species", "atoms_like_it_with_itself": 2, "bond_lengths_ang": {"O": [2.04, 2.25], "Mo": "2.63 to 3.17", "species Cl": [2.6]}, "height_over_the_clean_face's_outermost_heavy_atom_ang": -1.1, "binding_energy_eV": {"r²SCAN": 228.31, "RPBE": 228.26, "PBEsol": 228.26}, "shifts": [{"from": "the substrate's own line", "eV": {"r²SCAN": 0.41, "RPBE": 0.36, "PBEsol": 0.37}, "initial-state_part_in_r²SCAN_eV": 0.53, "final-state_part_in_r²SCAN_eV": -0.12}], "in_r²SCAN": {"bader_charge_without_and_with_the_hole_e": [0.59, 0.15], "correction_for_the_hole's_images_already_included_eV": 0.0}}, {"line": "O 1s", "atom": "O6", "which_is": "surface O bonded to 3 Mo, and to Ta of the species", "atoms_like_it_with_itself": 1, "bond_lengths_ang": {"Mo": [2.13, 2.23, 2.25], "species Ta": [1.96]}, "height_over_the_clean_face's_outermost_heavy_atom_ang": 0.3, "binding_energy_eV": {"r²SCAN": 531.34, "RPBE": 531.31, "PBEsol": 531.53}, "in_r²SCAN": {"bader_charge_without_and_with_the_hole_e": [-1.21, -0.8], "correction_for_the_hole's_images_already_included_eV": 0.0}}, {"line": "Mo 3d5/2", "atom": "Mo7", "which_is": "surface Mo bonded to O and 10 Mo, and to Cl of the species", "atoms_like_it_with_itself": 2, "bond_lengths_ang": {"O": [2.05], "Mo": "2.63 to 3.18", "species Cl": [2.65]}, "height_over_the_clean_face's_outermost_heavy_atom_ang": -1.1, "binding_energy_eV": {"r²SCAN": 228.13, "RPBE": 228.09, "PBEsol": 228.09}, "shifts": [{"from": "the substrate's own line", "eV": {"r²SCAN": 0.24, "RPBE": 0.19, "PBEsol": 0.19}, "initial-state_part_in_r²SCAN_eV": 0.39, "final-state_part_in_r²SCAN_eV": -0.15}], "in_r²SCAN": {"bader_charge_without_and_with_the_hole_e": [0.5, 0.06], "correction_for_the_hole's_images_already_included_eV": 0.0}}], "agreement_of_the_functionals": {"shifts_whose_sign_they_agree_on": 6, "shifts_whose_sign_they_disagree_on": 0, "their_mean_span": "0.14 eV, or 8% of the shifts' mean size"}, "clean_face's_top_atoms'_binding_energies_in_r²SCAN_eV": ["O bonded to 3 Mo, 0.0 Å deep: 530.12", "Mo bonded to 2 O and 10 Mo, 1.1 Å deep: 228.29", "Mo bonded to O and 10 Mo, 1.2 Å deep: 228.05", "Mo bonded to 14 Mo, 3.4 Å deep: 228.01"], "structure": {"about": "In Å, with z along the outward normal. The atoms with lines are numbered, and the rest of the species and the slab's nearest atoms follow.", "cell_ang": [[10.891, 0.0, 0.0], [-3.63, 10.268, 0.0], [0.0, 0.0, 22.0]], "atoms": ["Ta1 0.00 0.00 0.00", "Cl2 2.21 -0.96 -0.87", "Cl3 1.25 0.56 1.85", "Cl4 -1.80 1.24 0.58", "Mo5 -0.08 1.65 -3.24", "O6 -0.55 -0.09 -1.88", "Mo7 2.55 1.70 -3.29", "Cl -0.75 -2.01 0.68", "Cl 1.22 2.13 -1.04", "O -1.55 2.58 -2.18", "O 4.03 2.55 -2.15", "Mo 0.83 -0.96 -3.25", "Mo -2.05 -0.82 -3.36", "Mo 3.53 2.92 -5.49", "Mo -1.00 4.18 -3.30", "Mo 3.42 -0.88 -3.28", "O -3.38 7.61 -2.21", "Mo 1.69 0.35 -5.51", "Mo 0.80 2.92 -5.53", "Mo 1.61 4.29 -3.36", "Mo -1.00 0.33 -5.49", "Mo -2.90 1.68 -3.36", "Mo 5.39 1.59 -3.30", "Mo 4.46 4.15 -3.29", "O 4.92 -0.03 -2.16", "Mo -1.91 2.91 -5.50", "Mo 4.43 0.36 -5.48", "Mo -1.91 6.73 -3.31"]}, "run_times": ["the ground state of a slab in VASP, in PBEsol and then RPBE and then r²SCAN (78 atoms): 3,488 s on 16 vCPUs (AMD EPYC).", "a core hole of a slab in VASP, in PBEsol and then RPBE and then r²SCAN, 7 runs (78 atoms): 3,012 to 6,611 s each on 16 vCPUs (AMD EPYC, Intel Xeon)."]}